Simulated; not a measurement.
{"formula": "K2C3O3N3H", "space_group": "Cmcm", "property": "electronic permittivity and Born charges", "method": {"name": "HSE06 perturbation theory, with the ions held, on the structure from r²SCAN", "program": "dft", "known_error": "In our tests of HSE06 on 19 crystals without moments, the electronic permittivity was typically 2% from the measured one, and at worst 35% too low, but no tested crystal was molecular or hydrogen-bonded."}, "notes": ["The indices and the reflectance, at normal incidence, hold well below the gap and above the vibrations, and the polarisability is by Clausius and Mossotti's relation. A single permittivity is a mean over directions, and the single index and the reflectance follow from the mean electronic permittivity. The principal indices are listed lowest first, and the birefringence is their spread.", "Tensors have x along a and y in the plane of a and b, and a Born tensor is that of the atom at its site's listed position, with a row for each direction of the field. An element's sites are numbered in the structure's order.", "The structure's stability wasn't tested in HSE06.", "The remaining notes are on the crystal's structure and ground state.", "The gap in r²SCAN is typically 20 to 30% too narrow, by our tests."], "structure": {"cell": {"a": 13.087, "b": 6.631, "c": 6.84}, "sites": [["K", "8e", 0.177, 0, 0], ["C", "4c", 0, 0.2455, 0.25], ["C", "8g", 0.0926, 0.5415, 0.25], ["O", "4c", 0, 0.0535, 0.25], ["O", "8g", 0.1726, 0.6467, 0.25], ["N", "4c", 0, 0.6402, 0.25], ["N", "8g", 0.0926, 0.3396, 0.25], ["H", "4c", 0, 0.794, 0.25]], "relaxed_in": "r²SCAN", "starting_structure": "a measured one from the Crystallography Open Database"}, "values": {"electronic_permittivity": 2.58, "refractive_index": 1.61, "principal_refractive_indices": [1.431, 1.655, 1.719], "birefringence": 0.288, "reflectance_below_the_gap": 0.054, "electronic_polarisability_Å3_per_formula_unit": 12.2, "electronic_permittivity_tensor": [[2.74, 0, 0], [0, 2.95, 0], [0, 0, 2.05]], "born_charges_e": [{"site": "K", "mean": 1.27, "tensor": [[1.37, 0, 0], [0, 1.26, 0.02], [0, 0.04, 1.18]]}, {"site": "C1", "mean": 2.02, "tensor": [[2.15, 0, 0], [0, 3.54, 0], [0, 0, 0.38]]}, {"site": "C2", "mean": 1.87, "tensor": [[2.6, 0.72, 0], [0.53, 2.54, 0], [0, 0, 0.48]]}, {"site": "O1", "mean": -1.75, "tensor": [[-0.99, 0, 0], [0, -3.46, 0], [0, 0, -0.79]]}, {"site": "O2", "mean": -1.51, "tensor": [[-2.16, -0.78, 0], [-0.83, -1.54, 0], [0, 0, -0.82]]}, {"site": "N1", "mean": -1.21, "tensor": [[-1.89, 0, 0], [0, -1.35, 0], [0, 0, -0.39]]}, {"site": "N2", "mean": -1.48, "tensor": [[-1.5, -0.7, 0], [-0.63, -2.32, 0], [0, 0, -0.6]]}, {"site": "H", "mean": 0.63, "tensor": [[0.15, 0, 0], [0, 1.39, 0], [0, 0, 0.36]]}]}, "ground_state": {"method": "r²SCAN", "program": "dft", "energy_above_hull_meV_per_atom": 0, "magnetic_order": "none"}, "run_times": {"this_property": ["HSE06 single point (24 atoms, 3×3×3 k-mesh): 13 s on 16 vCPUs (AMD EPYC).", "HSE06 DFPT permittivity and Born charges with their ground state (24 atoms, 3×3×3 k-mesh, further k-points of its own for the field's response): 46 s on 32 vCPUs (Intel Xeon).", "Together these used 28 vCPU-minutes."]}}